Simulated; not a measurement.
{"formula": "Sr4Al6WO16", "space_group": "I-43m", "property": "surface energy and band edges", "of": {"face": "(2 1 1)", "terminations": ["half a plane of Sr, with O at 0.25 Å beneath it as cut", "half a plane of Sr, with 2 O at 0.63 Å beneath it as cut"]}, "method": {"name": "r²SCAN on a slab", "program": "dft"}, "notes": ["The cut leaves half of one plane on each side, and a face that ends in a whole plane can have very different values.", "The cut breaks 9.0 Sr–O (2.41 to 2.71 Å) and 3.6 Al–O (1.74 Å) bonds per nm², for the two new faces together.", "The slab's two sides differ, so its energy and stress are their means, and any pair of numbers is in the order of the terminations.", "The slab is bare and stoichiometric. A learned potential (PET-OMat) chose its cut and starting positions, from which r²SCAN relaxed it, with its middle held.", "The values leave out spin–orbit coupling.", "The remaining notes are on the crystal's structure and ground state.", "In a wide-gap oxide of Ti, V, Nb, Ta, Mo or W, the gap in r²SCAN is typically 0 to 15% below the measured edge of absorption, by our tests."], "caution": "Some of these results are doubtful; see the notes after them.", "structure": {"cell": {"a": 9.533}, "sites": [["Sr", "8c", 0.2469, 0.2469, 0.2469], ["Al", "12d", 0.25, 0.5, 0], ["W", "2a", 0, 0, 0], ["O", "8c", 0.3927, 0.3927, 0.3927], ["O", "24g", 0.1583, 0.1583, 0.4965]], "relaxed_in": "r²SCAN", "starting_structure": "a calculated one from the Materials Project", "slab": {"atoms": 81, "thickness_A": 11.7, "surface_cell": {"a": 8.26, "b": 13.48, "gamma": 90.0}}}, "values": {"mean_surface_energy_J_per_m2": null, "ionisation_energy_eV": null, "electron_affinity_eV": null}, "ground_state": {"method": "r²SCAN", "program": "dft", "energy_above_hull_meV_per_atom": 22, "magnetic_order": "none"}, "notes_on_the_results": {"notes": ["More than 3.5 Å below the face, neighbouring atoms move 0.5 Å against each other as the slab relaxes, so it may no longer be a piece of this crystal. So its figures are unreliable, and none is given as a value."], "on_the_method": {"known_error": "None applies, since it gives no value."}}, "run_times": {"this_property": ["The learned potential PET-OMat, first guess at the structure, which DFT may not use (27 atoms): 8 s on 4 vCPUs (AMD EPYC).", "The learned potential PET-OMat, screening and relaxations of candidate slabs, 4 runs: from 4.7 min (at most 128 atoms, 1 face) to 9.5 min (at most 128 atoms, 6 faces) on 16 vCPUs, summing to 29 min.", "r²SCAN single point, 16 runs: from 11 s (27 atoms, 42 k-points) to 8.6 min (135 atoms, 35 k-points, cell with vacuum) on 16 vCPUs, summing to 30 min.", "r²SCAN single point, 2 runs (27 atoms): 21 s (54 k-points) and 45 s (36 k-points) on 4 vCPUs (Intel Xeon).", "r²SCAN relaxation in a fixed cell, 4 runs (4 k-points, cell with vacuum): from 28 s (81 atoms, 8 steps) to 2.6 min (81 atoms, 9 steps) on 16 vCPUs, summing to 4.7 min.", "r²SCAN single point with band energies (81 atoms, 9 k-points, bands at 20 k-points, cell with vacuum): 65 s on 16 vCPUs (AMD EPYC).", "r²SCAN single point with band energies (27 atoms, 3×3×3 k-mesh, bands at 1 k-point): 17 s on 4 vCPUs (Intel Xeon).", "HSE06 single point (27 atoms, 3×3×3 k-mesh): 29 s on 16 vCPUs (Intel Xeon).", "Together these used 18 vCPU-hours.", "These runs were for 6 cuts of its faces together."]}}